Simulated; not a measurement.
{"formula": "UWB4", "space_group": "Cmmm", "property": "Bader charges", "method": {"name": "r²SCAN, with Bader's analysis of the density", "program": "our DFT code", "known_error": "In our tests on over 100 crystals, our DFT code's and VASP's mean charges of an element differed by 0.01 e in the median, and by about 0.3 e at most, in perchlorates, where our DFT code's match a calculation with all the electrons."}, "notes": ["Sites are numbered by element in the order of the structure's list, and are given only where an element's atoms differ by 0.05 e or more.", "A Bader charge is not an oxidation state: in a salt it's usually smaller, and in an alloy it also counts how the atoms share the space.", "Our own script averages the atoms' charges, and gives any maximum of the density on a bond between two like atoms of a non-metal or metalloid to those atoms.", "Electrons between the atoms, as in an electride, count as an atom's unless the density has a maximum there.", "The values leave out spin–orbit coupling.", "The remaining notes are on the crystal's structure and ground state.", "A partly filled 5f shell has several states in r²SCAN, and a calculation can end in one that is up to 0.1 eV per atom above the lowest, with another gap and another ranking of the magnetic orders. In our tests, r²SCAN's volumes for metals with moments on uranium ran from 4% too small to 7% too large.", "DFT can miss strong correlation in the 5f bands of uranium, so the real states at the Fermi level may be quite different.", "r²SCAN can give a metal moments that are too large, or that the real one lacks, and can choose the wrong order."], "caution": "The crystal's structure or ground state is in some doubt; see the notes after the results.", "structure": {"cell": {"a": 7.361, "b": 9.427, "c": 3.66}, "sites": [["U", "4i", 0, 0.2001, 0], ["W", "4g", 0.3216, 0, 0], ["B", "4h", 0.1208, 0, 0.5], ["B", "4j", 0, 0.4065, 0.5], ["B", "8q", 0.2249, 0.3415, 0.5]], "relaxed_in": "r²SCAN", "starting_structure": "a calculated one from the Materials Project"}, "values": {"mean_charges_e": {"U": 1.62, "W": 0.79, "B": -0.6}, "charges_of_unlike_sites_e": {"B1": -0.64, "B2": -0.65, "B3": -0.56}, "mean_basin_volumes_Å3": {"U": 17.1, "W": 13.2, "B": 8.3}}, "ground_state": {"method": "r²SCAN", "program": "our DFT code", "energy_above_hull_meV_per_atom": 0, "magnetic_order": "antiferromagnetic"}, "notes_on_the_results": {"notes": ["The remaining notes are on the crystal's structure and ground state.", "The ground state's moments on uranium are the spins alone, without the orbital moments that spin–orbit coupling brings. The real moments on uranium, and their order, may be quite different, and in many such metals they vanish."]}, "run_times": {"this_property": ["Our DFT code, r²SCAN single point with Bader charges (24 atoms, 384 k-points, spin-polarised): 81 s on 16 vCPUs (AMD EPYC)."]}}